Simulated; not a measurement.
{"title": "Nb dissolved in Ta₂C", "series": ["Guests in Ta₂C, between the sites", "Guests in Ta₂C, on the Ta site", "Nb in conducting carbides, between the sites", "Nb in conducting carbides, on a metal's site"], "method": "Plane-wave PAW DFT in our DFT code, in a neutral periodic cell of the ideal crystal, of fixed size, at 0 K, with no zero-point energy or spin–orbit coupling. The learned potential PET-OMat-S 1.0 proposed starting structures, and gives none of the values. r²SCAN relaxed them with quicker settings: a 2×2×2 k-mesh, a smearing of 0.2 eV, coarser grids, larger cores for a host's late metals, and plane waves that fade out around 390 eV. r²SCAN's energies are single points at those structures, on a 6×6×6 mesh (interpolated from a coarser one) with that cutoff at 390 eV and a search for lower electronic and magnetic states, and are extrapolated from a smearing of 0.1 eV to none. PBEsol, RPBE and optB86b-vdW gave single points on the coarse mesh, with spin only where r²SCAN has moments and with those structures stretched to each one's own lattice, and take r²SCAN's correction for the mesh. Tantalum has 13 valence electrons.", "definitions": "A solution energy is that of putting one guest atom in the crystal, and is positive where that costs energy. The guest comes from body-centred cubic Nb. A removed host atom goes to a reservoir at either of two limits. Each is where the host meets that pure element (body-centred cubic Ta; diamond) or, if that comes first, where the other element's vacancies cost nothing. Each method has its own limits, which are named as in r²SCAN. These are outer bounds, which ignore antisites, the host's other compounds and any that the guest would form. A relaxation volume is by how much the defect would swell the crystal at a fixed shape (which the bulk modulus also assumes), from the cell's pressure. The strain energy is roughly what that swelling would take off the solution energy, and hasn't been taken off. A route's highest saddle includes the making of any vacancy, and so is its activation energy in equilibrium, along its easiest direction. Routes and sites that aren't listed aren't compared, and may be lower.", "known_errors": "These solution energies haven't been checked against measurements. Interstitials' barriers in compounds haven't been checked against measurements. In compounds, activation energies were on average 51% off the measured ones, and 9 of 10 were too high. That misses our mark for the values. In tests, a final mesh 1.6 times as dense moved 9 solution energies by 0.03 eV on average (0.9% of their size, and 0.06 eV at most). Cells of twice the size moved 15 solution energies by 0.05 eV on average (1.4% of their size, and 0.19 eV at most). VASP in our DFT code's place moved 9 solution energies by 0.01 eV on average (0.3% of their size, and 0.03 eV at most).", "doubts": ["Some of these results are doubtful; see the notes after them."], "host": {"name": "Ta₂C", "structure": "anti-CdI₂ type", "space_group": "P-3m1 (164)", "r²SCAN lattice constants, Å": [3.11, 3.11, 4.942], "r²SCAN bulk modulus, GPa": 270, "supercell": "108 sites, at least 11.85 Å from their images", "formation energy, eV per atom": {"r²SCAN": -0.73, "PBEsol": -0.67, "RPBE": -0.66, "optB86b-vdW": -0.66}, "r²SCAN mean Bader charges, e": {"Ta": 1.0, "C": -2.01}, "r²SCAN chemical potentials, in eV from the pure elements'": {"Ta-rich": {"Ta": 0.0, "C": -2.19}, "C-rich": {"Ta": -1.1, "C": 0.0}}}, "sites": {"on the Ta site": {"solution energy, eV": {"against pure Ta": {"r²SCAN": 0.16, "PBEsol": 0.17, "RPBE": 0.15, "optB86b-vdW": 0.16}, "Ta-rich": {"r²SCAN": 0.16, "PBEsol": 0.17, "RPBE": 0.15, "optB86b-vdW": 0.16}, "C-rich": {"r²SCAN": -0.93, "PBEsol": -0.83, "RPBE": -0.84, "optB86b-vdW": -0.83}}, "agreement": "r²SCAN, PBEsol, RPBE and optB86b-vdW put its value against pure Ta from 0.15 to 0.17 eV, a spread of 13% of r²SCAN's value.", "in r²SCAN": {"guest's nearest atoms' distances, Å": {"C": [2.2, 2.2, 2.2]}, "guest's Bader charge, e": 1.06, "guest's Bader volume, Å³": 14.3, "guest's moment, μB": 0.0, "relaxation volume, Å³": 0.5, "those distances in the perfect crystal, Å": {"C": [2.19, 2.19, 2.19]}, "guest's distance from the site, Å": 0.0, "largest move of a host atom, Å": 0.01, "strain energy of the fixed cell, eV": 0.0, "atoms around the guest (x y z from it, Å)": "C 1.56 -0.90 1.25; C -1.56 -0.90 1.25; C 0.00 1.80 1.25; Ta 1.56 0.90 -2.44; Ta 0.00 -1.80 -2.44; Ta -1.56 0.90 -2.45; Ta 0.00 -1.79 2.50; Ta -1.55 0.90 2.50; Ta 1.55 0.90 2.50; Ta 1.56 -2.69 0.00; Ta 3.11 0.00 0.00; Ta -1.55 2.70 0.00; Ta -3.11 0.00 0.00; Ta -1.56 -2.69 0.00; Ta 1.55 2.70 0.00"}}, "added, as an interstitial": {"solution energy, eV": {"r²SCAN": 8.56, "PBEsol": 7.86, "RPBE": 8.14, "optB86b-vdW": 7.87}, "agreement": "r²SCAN, PBEsol, RPBE and optB86b-vdW put it from 7.86 to 8.56 eV, a spread of 8% of r²SCAN's value.", "in r²SCAN": {"form": "The guest lies off the sites, 2.17 Å from the nearest.", "guest's nearest atoms' distances, Å": {"C": [2.41, 2.41], "Ta": [2.44, 2.44, 2.44, 2.44, 2.44, 2.44]}, "guest's Bader charge, e": -0.64, "guest's Bader volume, Å³": 16.3, "guest's moment, μB": 0.0, "relaxation volume, Å³": 24.3, "atoms around the guest (x y z from it, Å)": "C 0.00 0.00 -2.41; C 0.00 0.00 2.41; Ta -1.76 -1.02 -1.35; Ta 1.76 -1.02 -1.35; Ta 1.76 1.01 1.35; Ta 0.00 2.03 -1.35; Ta -1.76 1.01 1.35; Ta 0.00 -2.03 1.35", "strain energy of the fixed cell, eV": 0.33}}}, "compared": {"Ta-rich": {"lowest of these sites": {"r²SCAN": "Ta site", "PBEsol": "Ta site", "RPBE": "Ta site", "optB86b-vdW": "Ta site"}, "each route's highest saddle over the guest on its lowest site, eV": {"as an interstitial": {"r²SCAN": 11.0, "PBEsol": 10.57, "RPBE": 10.48, "optB86b-vdW": 10.45}, "by Ta vacancies": {"r²SCAN": 8.58, "PBEsol": 8.79, "RPBE": 8.17, "optB86b-vdW": 8.46}}, "lowest of these routes": {"r²SCAN": "by Ta vacancies", "PBEsol": "by Ta vacancies", "RPBE": "by Ta vacancies", "optB86b-vdW": "by Ta vacancies"}}, "C-rich": {"lowest of these sites": {"r²SCAN": "Ta site", "PBEsol": "Ta site", "RPBE": "Ta site", "optB86b-vdW": "Ta site"}, "each route's highest saddle over the guest on its lowest site, eV": {"as an interstitial": {"r²SCAN": 12.1, "PBEsol": 11.57, "RPBE": 11.47, "optB86b-vdW": 11.45}, "by Ta vacancies": {"r²SCAN": 7.48, "PBEsol": 7.79, "RPBE": 7.18, "optB86b-vdW": 7.46}}, "lowest of these routes": {"r²SCAN": "by Ta vacancies", "PBEsol": "by Ta vacancies", "RPBE": "by Ta vacancies", "optB86b-vdW": "by Ta vacancies"}}}, "notes_on_the_results": {"doubts": ["With the quicker settings r²SCAN also found a structure 0.21 eV under the lowest interstitial, in which the defect has come apart or disordered the host. It isn't counted.", "The route as an interstitial has doubts, which its own record lists."]}, "run_times": ["r²SCAN relaxation of the perfect supercell, in our DFT code (108 atoms): 64 s on 16 vCPUs (AMD EPYC).", "r²SCAN single points at the full cutoff, on the fine mesh with a search for lower electronic states, and on the coarse mesh, in our DFT code (108 atoms): 641 s on 16 vCPUs (AMD EPYC).", "single points in PBEsol, RPBE, optB86b-vdW, in our DFT code (108 atoms): 114 s on 8 vCPUs (AMD EPYC).", "relaxations of a reference crystal or molecule in each functional, in our DFT code, 8 runs (1 to 8 atoms): 4 to 23 s each on 8 vCPUs (AMD EPYC).", "a search for single sites' forms with the learned potential PET-OMat-S 1.0, which only proposes structures (108 atoms): 41 s on 4 vCPUs (AMD EPYC).", "r²SCAN relaxations of one site, in our DFT code (108 atoms): 250 s on 8 vCPUs (AMD EPYC 9755).", "r²SCAN single points at the full cutoff, on the fine mesh with a search for lower electronic states, and on the coarse mesh, in our DFT code, 5 runs (108 to 109 atoms): 29 to 39 s each on one H100.", "single points in PBEsol, RPBE, optB86b-vdW, in our DFT code, 2 runs (108 to 109 atoms): 18 to 26 s each on one H100.", "a search for forms and paths with the learned potential PET-OMat-S 1.0, which only proposes structures, 2 runs (109 atoms): 851 to 1,633 s each on 8 vCPUs (AMD EPYC, Intel Xeon).", "a stretch of the search for the lowest path, which is many r²SCAN relaxations and elastic bands, in our DFT code (109 atoms): 760 s on one H100."]}